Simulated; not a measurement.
{"material": "amorphous SiO₂/largely crystalline HfO₂ with an oxide layer of 50% Gd and 50% Sc, at 3.6×10¹⁴ cations/cm²", "family": "thinner and thicker dipole layers between amorphous silica and largely crystalline hafnia", "design": {"dopant": "Gd", "codopant": "Sc", "share": 50, "cations": 4}, "added_cations_1e14_per_cm2": {"Gd": 1.81, "Sc": 1.81}, "method": "Learned potentials made this structure. NEP89 quenched the two films, and PET-MAD relaxed them, and then, with every mass set to 25 u, melted the middle of the stack at 5000 K, held it at 3200 K for 4.5 ps, cooled it to 1400 K in 9 ps and then to 100 K, and relaxed it. r²SCAN in VASP at 420 eV (PAW, Γ point, dipole correction) then relaxed it for up to 12 steps, towards 0.12 eV/Å. Atoms tagged 0 stayed where the potentials put them, and those tagged 2 moved as one body. A threshold shift is the vacuum step of a blank, which is the same stack with a layer of HfO₂, less this stack's. The learned potential is poor for open 4f shells, so it melted Y in place of Gd, and only the DFT relaxation tells the two apart. There Gd is trivalent, with its 4f electrons held in the core, so their levels are left out of the gap. Our DFT code has no PAW file of Eu, Gd or Yb with 4f in the core, so VASP calculated these cells. The undoped ones are our DFT code's. The blank's layer has as many cations as this one. What HSE06 adds to the blank is taken from a blank with eight. No cell was tested for whether bonds still join the silica to the hafnia.", "check_against_measurements": "At this dose the method failed its check. With La, Al and Y, mean shifts from the blank were 0.165 V off, where predicting no shift gives 0.166, though the three came out in the measured order. From the stack with no layer, which wasn't the check's zero, they were 0.05 V off. The measured values were interpolated or scaled from other doses, and the other elements and quantities are unchecked at this one. Measured with Gd alone, in other stacks: about −0.35 V from a cap of unknown dose, though +0.11 V without the gate's silicon overlayer (Caraveo-Frescas et al., Applied Physics Letters, 2012). Measured with Sc alone, in other stacks: −0.05 V for a whole film of its oxide, with fixed charge taken out (Adachi et al., ECS Transactions 11(4), 157, 2007).", "limits": "There is no silicon channel, gate metal or fixed charge, and the layer was put at the interface by hand. The potentials have no explicit long-range electrostatics. PET-MAD's energies favour large dipoles more than r²SCAN's do, so it probably exaggerates differences between layers. The slab's free faces can set its gap. The melt's height is fixed by an assumed volume for each oxide, which the added thickness mostly repeats.", "note": "This is one small glass. Its step scatters from glass to glass by 0.6 to 1.2 V, depending on the layer, so only the mean of many is a prediction. A state's shares are of its weight inside VASP's PAW spheres, and another division would give other shares.", "zero_of_the_shifts": "The blank only adds HfO₂ to HfO₂, which should shift nothing, yet its vacuum step lies 0.21 ± 0.05 V from that of the stack with no layer, for an unknown cause. So the zero of these shifts is unsure by about that much, and those from the blank were mostly more negative than the measured ones. This layer's mean shift is negative from the blank and positive from the stack with no layer, so the calculation doesn't show which way it moves a threshold.", "threshold_shift_of_all_cells_V": {"mean": -0.132, "standard_error": 0.083, "cells": 128, "mean_from_the_stack_with_no_layer": 0.081}, "r2SCAN": {"vacuum_step_hafnia_less_silica_eV": -1.925, "slab_gap_eV": 3.957, "highest_filled_state_shares": {"O": 0.92, "Si": 0.0, "Hf": 0.0, "Sc": 0.03, "Gd": 0.05}, "lowest_empty_state_shares": {"O": 0.14, "Si": 0.0, "Hf": 0.85, "Sc": 0.01, "Gd": 0.0}, "threshold_shift_V": 0.382, "largest_force_left_eV_per_angstrom": 0.188, "dopants": {"Gd": {"effective_coordination_number": 4.99, "oxygen_bond_angstrom": 2.277, "share_of_its_oxygens_on_Si": 0.6, "share_of_its_oxygens_on_Hf": 0.7}, "Sc": {"effective_coordination_number": 4.43, "oxygen_bond_angstrom": 2.084, "share_of_its_oxygens_on_Si": 0.55, "share_of_its_oxygens_on_Hf": 0.73}}, "Si_O_Si_bridges": 41, "oxygens_on_one_Si": 14, "O_O_bonds": 0}, "structure_from_the_learned_potentials": {"cell_angstrom": [10.5, 10.5, 28.0], "elements": "O Si Si Si O O O Si O O O O O O O Si O O Si Si O O Si O O Si O O Si O Si O Si O Si O O O Si O O O O O Si Si O O O Si O O O O Si O O Si O O O O O Si O Si O Si Si Si O O O O O Hf O Hf O O Hf Hf Hf Hf Hf O O O Hf O O O O Hf O Hf O O O O O O O O O O O O O Hf O Hf Hf O Hf Hf O O O O Hf Hf O O O Hf O O Hf O Hf Hf Hf O O O Hf O O O O Hf O O O Sc Gd Sc Gd O O O O O", "tags": "1110101001101010110001001000111010000111111011110110101010000101001110101111211111112121212222212212122212221221222111112111222111222211221221211111111111", "positions_angstrom": [[7.822, 7.569, 14.413], [7.695, 9.005, 10.449], [2.425, 8.523, 11.669], [6.634, 8.382, 7.638], [5.096, 0.33, 12.645], [3.826, 2.789, 8.953], [9.867, 10.007, 14.307], [9.465, 2.589, 8.406], [0.504, 2.255, 7.942], [6.531, 2.457, 13.456], [1.126, 8.107, 10.73], [0.215, 10.23, 7.9], [6.581, 8.841, 11.647], [9.564, 5.928, 6.219], [2.754, 10.126, 11.422], [0.152, 10.073, 6.264], [0.143, 4.079, 12.91], [6.449, 4.216, 11.707], [8.408, 1.641, 5.969], [4.251, 2.934, 7.414], [5.741, 6.997, 7.64], [9.652, 1.234, 12.371], [5.97, 5.375, 7.561], [7.142, 5.053, 6.497], [6.027, 6.588, 10.827], [5.689, 0.572, 6.231], [8.088, 7.968, 7.095], [10.138, 7.206, 8.529], [9.69, 1.013, 10.759], [3.895, 7.906, 11.302], [5.802, 5.044, 10.487], [8.391, 1.663, 7.604], [3.318, 3.384, 10.378], [6.766, 9.087, 9.08], [2.854, 0.858, 6.277], [1.548, 0.157, 5.605], [4.211, 0.313, 5.561], [0.71, 0.77, 10.113], [10.31, 7.238, 10.157], [7.33, 5.732, 16.868], [4.211, 4.721, 10.543], [8.474, 10.476, 18.776], [1.76, 3.742, 10.674], [4.683, 4.481, 7.114], [8.916, 6.144, 17.123], [5.425, 7.69, 11.847], [4.39, 4.061, 13.567], [9.229, 2.364, 9.987], [3.076, 2.492, 6.352], [6.027, 0.98, 13.805], [10.442, 5.724, 10.727], [6.43, 4.784, 8.997], [8.864, 7.876, 10.602], [9.149, 4.119, 8.01], [6.025, 3.978, 13.261], [2.651, 0.53, 7.887], [2.197, 8.37, 13.301], [9.586, 7.378, 6.996], [9.504, 0.503, 5.571], [8.792, 3.213, 5.57], [6.974, 1.133, 5.381], [3.773, 2.154, 11.329], [6.045, 9.573, 6.726], [3.604, 0.788, 12.144], [5.433, 1.809, 7.268], [8.686, 4.574, 6.516], [8.553, 10.387, 10.504], [9.046, 0.84, 13.833], [0.931, 4.814, 11.68], [1.196, 0.878, 8.521], [7.476, 0.189, 13.97], [10.424, 8.464, 6.098], [8.458, 2.784, 18.969], [2.033, 4.382, 14.886], [10.307, 2.693, 17.159], [6.849, 4.204, 18.467], [10.273, 1.294, 20.804], [3.403, 3.424, 18.468], [2.042, 7.786, 18.673], [4.156, 6.664, 16.052], [3.238, 2.822, 14.781], [0.105, 4.202, 18.421], [9.993, 9.166, 18.479], [6.754, 9.193, 18.384], [6.773, 5.073, 22.193], [8.916, 5.376, 18.627], [5.024, 9.025, 22.557], [6.903, 2.834, 16.997], [5.024, 7.657, 21.087], [4.861, 5.048, 18.495], [3.268, 3.823, 20.607], [6.773, 6.541, 20.798], [10.276, 3.822, 20.61], [10.272, 5.072, 22.196], [3.271, 1.294, 20.802], [8.55, 1.537, 17.336], [5.02, 3.776, 22.558], [1.525, 9.022, 22.559], [10.064, 0.033, 16.901], [10.272, 6.542, 20.802], [9.165, 2.051, 14.897], [1.525, 3.775, 22.57], [1.522, 0.965, 22.619], [8.523, 0.968, 22.618], [5.028, 1.15, 15.101], [8.519, 6.22, 22.616], [6.78, 3.821, 20.61], [5.024, 0.966, 22.611], [4.822, 7.884, 18.852], [5.023, 2.407, 21.086], [6.78, 9.07, 20.604], [1.264, 1.186, 17.383], [1.522, 7.657, 21.084], [1.522, 6.218, 22.617], [8.523, 7.659, 21.085], [3.587, 6.522, 17.945], [4.108, 3.213, 16.534], [6.666, 8.273, 16.611], [7.05, 0.258, 16.784], [1.249, 10.323, 18.932], [10.273, 10.319, 22.19], [3.118, 9.604, 18.521], [2.053, 5.005, 18.132], [1.484, 2.655, 18.981], [3.274, 6.542, 20.802], [6.775, 10.322, 22.189], [10.275, 9.071, 20.603], [1.537, 1.82, 15.469], [5.323, 1.444, 17.114], [8.402, 7.974, 19.055], [1.522, 2.41, 21.093], [8.525, 2.411, 21.091], [3.272, 10.318, 22.189], [8.528, 3.776, 22.568], [5.084, 10.35, 18.411], [2.342, 9.802, 16.591], [3.272, 5.071, 22.194], [6.776, 1.293, 20.799], [5.193, 7.189, 13.405], [5.024, 6.219, 22.619], [8.526, 9.025, 22.56], [6.28, 6.708, 15.221], [3.272, 9.07, 20.602], [9.455, 7.706, 16.858], [5.261, 2.616, 18.96], [0.079, 3.676, 14.846], [3.133, 6.164, 13.947], [8.303, 9.008, 15.47], [1.58, 10.092, 14.584], [6.679, 4.957, 14.333], [3.261, 1.341, 17.848], [10.027, 5.141, 16.421], [2.043, 5.804, 12.262], [2.784, 1.166, 13.492]]}, "structure_after_r2SCAN": {"cell_angstrom": [10.5, 10.5, 28.0], "elements": "O Si Si Si O O O Si O O O O O O O Si O O Si Si O O Si O O Si O O Si O Si O Si O Si O O O Si O O O O O Si Si O O O Si O O O O Si O O Si O O O O O Si O Si O Si Si Si O O O O O Hf O Hf O O Hf Hf Hf Hf Hf O O O Hf O O O O Hf O Hf O O O O O O O O O O O O O Hf O Hf Hf O Hf Hf O O O O Hf Hf O O O Hf O O Hf O Hf Hf Hf O O O Hf O O O O Hf O O O Sc Gd Sc Gd O O O O O", "tags": "1110101001101010110001001000111010000111111011110110101010000101001110101111211111112121212222212212122212221221222111112111222111222211221221211111111111", "positions_angstrom": [[8.039, 7.514, 14.209], [7.748, 9.057, 10.419], [2.522, 8.537, 11.585], [6.634, 8.382, 7.638], [5.301, 0.412, 12.457], [3.826, 2.789, 8.953], [10.05, 10.014, 14.148], [9.465, 2.589, 8.406], [0.504, 2.255, 7.942], [6.813, 2.471, 13.338], [1.217, 8.131, 10.657], [0.215, 10.23, 7.9], [6.663, 8.876, 11.632], [9.564, 5.928, 6.219], [2.922, 10.124, 11.297], [0.152, 10.073, 6.264], [0.282, 4.081, 12.878], [6.645, 4.276, 11.646], [8.408, 1.641, 5.969], [4.251, 2.934, 7.414], [5.741, 6.997, 7.64], [9.773, 1.334, 12.333], [5.97, 5.375, 7.561], [7.142, 5.053, 6.497], [6.126, 6.617, 10.773], [5.689, 0.572, 6.231], [8.088, 7.968, 7.095], [10.138, 7.206, 8.529], [9.736, 1.056, 10.738], [3.992, 7.874, 11.289], [5.88, 5.068, 10.481], [8.391, 1.663, 7.604], [3.366, 3.428, 10.362], [6.766, 9.087, 9.08], [2.854, 0.858, 6.277], [1.548, 0.157, 5.605], [4.211, 0.313, 5.561], [0.748, 0.773, 10.115], [10.358, 7.278, 10.141], [7.706, 5.801, 16.724], [4.297, 4.731, 10.585], [8.934, 10.578, 18.512], [1.812, 3.809, 10.614], [4.683, 4.481, 7.114], [9.284, 6.246, 16.971], [5.541, 7.709, 11.798], [4.628, 4.036, 13.438], [9.259, 2.405, 9.988], [3.076, 2.492, 6.352], [6.244, 1.005, 13.632], [10.477, 5.778, 10.746], [6.43, 4.784, 8.997], [8.94, 7.958, 10.596], [9.149, 4.119, 8.01], [6.264, 3.987, 13.189], [2.651, 0.53, 7.887], [2.307, 8.404, 13.215], [9.586, 7.378, 6.996], [9.504, 0.503, 5.571], [8.792, 3.213, 5.57], [6.974, 1.133, 5.381], [3.802, 2.202, 11.315], [6.045, 9.573, 6.726], [3.758, 0.786, 12.038], [5.433, 1.809, 7.268], [8.686, 4.574, 6.516], [8.574, 10.454, 10.503], [9.212, 0.856, 13.761], [1.005, 4.861, 11.641], [1.196, 0.878, 8.521], [7.664, 0.183, 13.826], [10.424, 8.464, 6.098], [8.866, 2.907, 18.741], [2.32, 4.375, 14.771], [10.695, 2.798, 17.009], [7.247, 4.284, 18.263], [10.707, 1.445, 20.579], [3.822, 3.57, 18.247], [2.376, 7.925, 18.581], [4.464, 6.736, 15.964], [3.529, 2.816, 14.64], [0.489, 4.327, 18.244], [10.462, 9.265, 18.262], [7.177, 9.315, 18.175], [7.207, 5.224, 21.967], [9.327, 5.514, 18.483], [5.458, 9.176, 22.332], [7.283, 2.903, 16.81], [5.459, 7.808, 20.861], [5.245, 5.168, 18.286], [3.703, 3.973, 20.381], [7.207, 6.691, 20.573], [10.71, 3.973, 20.384], [10.707, 5.222, 21.97], [3.705, 1.444, 20.576], [8.943, 1.618, 17.084], [5.454, 3.926, 22.332], [1.96, 9.172, 22.333], [10.581, 0.102, 16.693], [10.706, 6.692, 20.577], [9.374, 1.987, 14.919], [1.959, 3.926, 22.344], [1.956, 1.115, 22.394], [8.957, 1.119, 22.393], [5.291, 1.173, 14.958], [8.953, 6.37, 22.391], [7.214, 3.971, 20.384], [5.458, 1.117, 22.386], [5.218, 8.021, 18.667], [5.458, 2.558, 20.86], [7.214, 9.221, 20.378], [1.66, 1.324, 17.274], [1.956, 7.807, 20.858], [1.956, 6.369, 22.391], [8.958, 7.809, 20.859], [3.938, 6.651, 17.85], [4.474, 3.282, 16.333], [6.998, 8.316, 16.456], [7.422, 0.33, 16.601], [1.677, 10.467, 18.773], [10.707, 10.469, 21.964], [3.556, 9.767, 18.344], [2.441, 5.138, 17.96], [1.91, 2.813, 18.778], [3.709, 6.693, 20.577], [7.209, 10.472, 21.963], [10.709, 9.222, 20.377], [1.828, 1.888, 15.346], [5.713, 1.539, 16.93], [8.841, 8.108, 18.83], [1.956, 2.56, 20.868], [8.959, 2.562, 20.866], [3.706, 10.469, 21.963], [8.962, 3.927, 22.342], [5.521, 10.485, 18.255], [2.792, 9.82, 16.474], [3.706, 5.221, 21.968], [7.211, 1.443, 20.573], [5.386, 7.199, 13.355], [5.459, 6.369, 22.394], [8.96, 9.176, 22.334], [6.526, 6.718, 15.122], [3.706, 9.221, 20.376], [9.842, 7.781, 16.622], [5.661, 2.751, 18.75], [0.401, 3.664, 14.798], [3.325, 6.211, 13.848], [8.584, 8.954, 15.236], [1.763, 10.104, 14.567], [6.871, 4.947, 14.303], [3.666, 1.433, 17.672], [10.384, 5.213, 16.287], [2.127, 5.853, 12.204], [3.026, 1.098, 13.445]]}, "run_times": ["melt and quench of 2 cells with the learned potential PET-MAD, 64 runs (154 atoms): 2,725 to 5,747 s each on 4 vCPUs (AMD EPYC, Intel Xeon).", "r²SCAN relaxation in VASP, 128 runs (154 atoms): 889 to 4,118 s each on 16 vCPUs (AMD EPYC, Intel Xeon).", "HSE06 single point in VASP, 4 runs (154 atoms): 1,072 to 1,148 s each on 16 vCPUs (AMD EPYC, Intel Xeon)."]}